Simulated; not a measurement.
{"material": "Hf0.5Zr0.5O2 with Ti on 6.25% of the cation sites, as a (111) film at +1% biaxial strain", "series": ["Hf0.5Zr0.5O2 with 2 X on cation sites, in a cell of 32 formula units, as a (111) film at +1% strain: the element X changes", "Hf0.5Zr0.5O2 with 2 Ti on cation sites, in a cell of 32 formula units, as a (111) film: the strain changes", "Fluorite oxides with 2 Ti on cation sites, in a cell of 32 formula units, as a (111) film at +1% strain: the host changes"], "method": "Plane-wave PAW DFT in our DFT code, with static nuclei, in a neutral periodic cell of 32 formula units, Hf15Zr15Ti2O64. Structures were searched with the learned potential PET-MAD, which also proposed the steps, and relaxed on r²SCAN+rVV10's forces at the k-point (¼, ¼, ¼). Values in r²SCAN, PBEsol and LDA are each relaxed again in that functional, on its own lattice, and HSE06's are single points on the r²SCAN+rVV10 structures. Energies, gaps and charges are taken on four k-points that include Γ, after a search for lower electronic states, which also tries spin in the main method, and in the others if the gap is narrow. A gap is between the last filled and the first empty level there, a defect's included. The smooth cutoff is centred at 570 eV, or 510 eV in HSE06. The film is a bulk cell with no surfaces, whose plane is held at this strain from the same composition's stress-free polar phase (positive is tensile). It can stretch and shear out of that plane. The polar phase's long axis is a, its polar and spacer layers alternate along b, and its polar axis is c. Space groups are those of the pure oxides. Each phase was tested for a plateau by relaxing its atoms further, towards 0.001 eV/Å, and then its cell if they moved, and any fall of over 0.5 meV per formula unit was kept. The cations are in one fixed quasi-random arrangement. Coordinations are Hoppe's effective ones, with their weighted bond lengths. The search for the tetragonal phase leans against forms in which Hf and Zr lose their eighth bond, and of two searches for a sevenfold phase, one that keeps it whole is preferred to one that half collapses. Each rival phase is clamped to the same plane, in the lowest of the orientations that fit it best. The polar phase has the film's named orientation, and is listed again in its own lowest one, which is the fair match for its rivals. Lattices are in the first one's axes. The orientations that are tried follow the pure phase's shape and symmetry, so with dopants or vacancies an untried one can lie lower. The other methods keep the main one's orientations, which needn't be their lowest, as the functionals differ in how far they favour a denser one. A phase that wasn't found may last in an orientation that fits less well. Two cells' levels are lined up by the mean electrostatic potential at their O atoms. There is no vibrational, surface or interface energy.", "known_errors": ["The checks against measurements give mean differences, for r²SCAN+rVV10 unless another method is named. Our marks were set beforehand. A value's is in brackets, and changes between compositions or stresses have to be within 50% of their size, with 80% going the right way.", "The polar phase's lattice constants, against measured ones of HfO2 with Ce, Y or Zr and of ZrO2: 0.6% off on 16 values (mark 1%). This met our marks.", "The HSE06 gap, against a film of Hf0.5Zr0.5O2: 6% too high on 1 value (mark 10%). This met our marks.", "The tetragonal phase's energy over the monoclinic's at 0 K, against the heats of that change in hot HfO2 and ZrO2: 28% too high on 2 values (mark 30%); the change is 98% off. This missed our marks.", "Whether the dopants with which one lab found a high remanent polarisation (Y, La, Sr, Ba, Nd, Sm and Er) favour polar over monoclinic HfO2, at 6.25%, more than those with a low one (Al, Ga, In, Mg, Co and Ni): 42 of 42 pairs go the right way. This met our marks. The order within either group wasn't tested.", "Which way HfO2's phases move with more Y, Sr, Ba, Mg or Ce, against experiment: 5 of 6 go the right way. This met our marks. The wrong one is Mg's.", "Other dopants weren't checked, nor the effects of vacancies or strain.", "VASP's r²SCAN+rVV10 differs by 6% on 23 energies (of 36 meV per formula unit on average).", "In undoped crystals, on 33 energies (of 47 meV per formula unit on average), the differences from the RPA are 6% for r²SCAN+rVV10, 33% for r²SCAN, 13% for PBEsol, 35% for LDA and 50% for HSE06.", "A doped cell's stress-free phases are searched twice, the second time harder. So a lower form may remain.", "Another quasi-random arrangement of the dopants changed 84 energies between phases by 24% on average, and 28 meV per formula unit at most."], "lowest_of_these": {"r²SCAN+rVV10": "antipolar", "r²SCAN": "polar or best-oriented polar or antipolar (within 2 meV)", "PBEsol": "antipolar", "LDA": "antipolar"}, "phases": {"polar orthorhombic (Pca2₁)": {"search": "PET-MAD relaxed 17 starts, of which 17 kept this phase, and r²SCAN+rVV10 refined 1.", "r²SCAN+rVV10": {"a_b_c_A": [5.275, 5.036, 5.062], "angles_deg": [90.8, 90.6, 90.6], "volume_per_cation_site_A3": 33.62, "by_element": {"Ti": {"coordination": 5.6, "bond_A": 1.996, "bader_charge_e": 2.36}, "Hf": {"coordination": 6.7, "bond_A": 2.133, "bader_charge_e": 2.73}, "Zr": {"coordination": 6.7, "bond_A": 2.147, "bader_charge_e": 2.69}, "O": {"coordination": 3.3, "bond_A": 2.128, "bader_charge_e": -1.34}}, "mean_anion_shifts_from_fluorite_A": {"tetragonal_along_a": 0.369, "polar_along_c": 0.266, "antipolar_along_c": 0.273}, "mean_stress_in_the_plane_GPa": 3.0, "rms_shift_from_the_pure_phase_A": 0.07}, "r²SCAN": {"a_b_c_A": [5.299, 5.047, 5.078], "angles_deg": [90.8, 90.6, 90.6]}, "PBEsol": {"a_b_c_A": [5.265, 5.031, 5.055], "angles_deg": [90.8, 90.7, 90.6]}, "LDA": {"a_b_c_A": [5.212, 4.994, 5.012], "angles_deg": [90.8, 90.7, 90.6]}, "gap_eV": {"r²SCAN+rVV10": 3.39, "r²SCAN": 3.42, "PBEsol": 3.0, "LDA": 3.01}}, "monoclinic (P2₁/c)": {"search": "PET-MAD relaxed 21 starts, of which 21 kept this phase, and r²SCAN+rVV10 refined 3.", "r²SCAN+rVV10": {"a_b_c_A": [5.074, 5.279, 4.915], "angles_deg": [89.6, 94.8, 90.1], "volume_per_cation_site_A3": 32.8, "by_element": {"Ti": {"coordination": 6.1, "bond_A": 2.021, "bader_charge_e": 2.35}, "Hf": {"coordination": 6.7, "bond_A": 2.12, "bader_charge_e": 2.72}, "Zr": {"coordination": 6.7, "bond_A": 2.13, "bader_charge_e": 2.68}, "O": {"coordination": 3.4, "bond_A": 2.114, "bader_charge_e": -1.34}}, "mean_stress_in_the_plane_GPa": -5.1}, "r²SCAN": {"a_b_c_A": [5.098, 5.291, 4.928], "angles_deg": [89.7, 94.8, 90.1]}, "PBEsol": {"a_b_c_A": [5.067, 5.278, 4.904], "angles_deg": [89.6, 94.8, 90.1]}, "LDA": {"a_b_c_A": [5.015, 5.239, 4.865], "angles_deg": [89.6, 94.8, 90.1]}, "gap_eV": {"r²SCAN+rVV10": 3.65, "r²SCAN": 3.63, "PBEsol": 3.27, "LDA": 3.3}}, "antipolar orthorhombic (Pbca)": {"search": "PET-MAD relaxed 20 starts, of which 20 kept this phase, and r²SCAN+rVV10 refined 2.", "r²SCAN+rVV10": {"a_b_c_A": [5.252, 5.022, 5.072], "angles_deg": [90.9, 90.8, 91.0], "volume_per_cation_site_A3": 33.43, "by_element": {"Ti": {"coordination": 6.2, "bond_A": 2.048, "bader_charge_e": 2.35}, "Hf": {"coordination": 6.8, "bond_A": 2.142, "bader_charge_e": 2.73}, "Zr": {"coordination": 6.8, "bond_A": 2.155, "bader_charge_e": 2.69}, "O": {"coordination": 3.4, "bond_A": 2.139, "bader_charge_e": -1.34}}, "mean_stress_in_the_plane_GPa": 5.2}, "r²SCAN": {"a_b_c_A": [5.266, 5.036, 5.087], "angles_deg": [90.8, 90.9, 91.1]}, "PBEsol": {"a_b_c_A": [5.245, 5.016, 5.064], "angles_deg": [90.9, 90.8, 91.0]}, "LDA": {"a_b_c_A": [5.202, 4.978, 5.02], "angles_deg": [90.9, 90.7, 90.9]}, "gap_eV": {"r²SCAN+rVV10": 3.32, "r²SCAN": 3.3, "PBEsol": 2.95, "LDA": 2.99}}, "tetragonal (P4₂/nmc)": {"search": "PET-MAD relaxed 19 starts, of which 19 kept this phase, and r²SCAN+rVV10 refined 3.", "r²SCAN+rVV10": {"a_b_c_A": [5.215, 5.04, 5.078], "angles_deg": [90.6, 91.2, 91.2], "volume_per_cation_site_A3": 33.35, "by_element": {"Ti": {"coordination": 4.9, "bond_A": 1.929, "bader_charge_e": 2.35}, "Hf": {"coordination": 6.1, "bond_A": 2.108, "bader_charge_e": 2.73}, "Zr": {"coordination": 6.7, "bond_A": 2.151, "bader_charge_e": 2.7}, "O": {"coordination": 3.1, "bond_A": 2.114, "bader_charge_e": -1.35}}, "mean_stress_in_the_plane_GPa": -0.4, "rms_shift_from_the_pure_phase_A": 0.2, "share_of_Hf_and_Zr_with_eight_bonds_of_those_that_vacancies_allow": 0.8}, "r²SCAN": {"a_b_c_A": [5.242, 5.046, 5.098], "angles_deg": [90.6, 91.1, 91.3]}, "PBEsol": {"a_b_c_A": [5.198, 5.034, 5.073], "angles_deg": [90.6, 91.2, 91.3]}, "LDA": {"a_b_c_A": [5.141, 5.001, 5.027], "angles_deg": [90.5, 91.3, 91.4]}, "gap_eV": {"r²SCAN+rVV10": 3.79, "r²SCAN": 3.79, "PBEsol": 3.35, "LDA": 3.34}}, "non-polar orthorhombic (Pbcn)": {"search": "PET-MAD relaxed 19 starts, of which 17 kept this phase, and r²SCAN+rVV10 refined 1.", "not_found": "In r²SCAN+rVV10 it relaxed to a structure nearer to the polar phase. It ended 0.07 Å rms from the pure polar phase, with 0 atoms over 0.7 Å from its sites, and 8% of the way to the Pbcn phase. That end lies at +1.1 meV per formula unit from the polar phase."}, "best-oriented polar": {"search": "PET-MAD relaxed 21 starts, of which 21 kept this phase, and r²SCAN+rVV10 refined 2.", "r²SCAN+rVV10": {"a_b_c_A": [5.275, 5.036, 5.062], "angles_deg": [90.8, 90.6, 90.6], "volume_per_cation_site_A3": 33.62, "by_element": {"Ti": {"coordination": 5.6, "bond_A": 1.996, "bader_charge_e": 2.36}, "Hf": {"coordination": 6.7, "bond_A": 2.133, "bader_charge_e": 2.73}, "Zr": {"coordination": 6.7, "bond_A": 2.147, "bader_charge_e": 2.69}, "O": {"coordination": 3.3, "bond_A": 2.128, "bader_charge_e": -1.34}}, "mean_stress_in_the_plane_GPa": 3.0}, "r²SCAN": {"a_b_c_A": [5.299, 5.047, 5.078], "angles_deg": [90.8, 90.6, 90.6]}, "PBEsol": {"a_b_c_A": [5.265, 5.031, 5.055], "angles_deg": [90.8, 90.7, 90.6]}, "LDA": {"a_b_c_A": [5.212, 4.994, 5.012], "angles_deg": [90.8, 90.7, 90.6]}, "gap_eV": {"r²SCAN+rVV10": 3.39, "r²SCAN": 3.42, "PBEsol": 3.0, "LDA": 3.01}}}, "r²SCAN+rVV10_structure_of_the_polar_phase": {"cell_A": [[10.549, -0.065, -0.075], [-0.042, 10.073, -0.075], [-0.042, -0.065, 10.125]], "fractional_positions": {"Ti": "0.0239 0.0021 0.0034; 0.2259 0.4988 0.2584", "Hf": "0.0165 0.0103 0.4997; 0.9827 0.2393 0.7523; 0.0134 0.5084 0.5004; 0.9873 0.7422 0.2533; 0.2655 0.2412 0.5008; 0.2639 0.7380 0.4943; 0.4861 0.2464 0.2536; 0.4832 0.2441 0.7509; 0.5179 0.5115 0.9977; 0.5158 0.5089 0.4982; 0.4848 0.7402 0.2490; 0.7324 0.0106 0.7489; 0.7667 0.2408 0.9969; 0.7664 0.2415 0.4985; 0.7660 0.7467 0.0019", "Zr": "0.9857 0.2380 0.2468; 0.0181 0.5102 0.0029; 0.9850 0.7445 0.7505; 0.2347 0.0083 0.2489; 0.2326 0.0061 0.7523; 0.2626 0.2447 0.0008; 0.2326 0.5081 0.7471; 0.2677 0.7388 0.0025; 0.5140 0.0113 0.9998; 0.5144 0.0094 0.4983; 0.4832 0.7422 0.7473; 0.7354 0.0079 0.2459; 0.7362 0.5066 0.2489; 0.7351 0.5088 0.7503; 0.7643 0.7439 0.4996", "O": "0.1371 0.1433 0.1273; 0.1160 0.1440 0.3777; 0.1351 0.1451 0.6284; 0.1065 0.1374 0.8814; 0.0697 0.4091 0.1821; 0.1828 0.4102 0.4250; 0.0650 0.4076 0.6756; 0.1813 0.4082 0.9252; 0.1456 0.6357 0.1342; 0.1125 0.6408 0.3773; 0.1338 0.6451 0.6255; 0.1147 0.6469 0.8792; 0.0662 0.9077 0.1701; 0.1797 0.9062 0.4248; 0.0648 0.9104 0.6762; 0.1803 0.9120 0.9349; 0.3869 0.1164 0.1267; 0.3649 0.1072 0.3757; 0.3841 0.1079 0.6252; 0.3614 0.1111 0.8759; 0.3135 0.3563 0.1867; 0.4322 0.3391 0.4323; 0.3163 0.3416 0.6781; 0.4315 0.3434 0.9295; 0.3956 0.6156 0.1159; 0.3582 0.6011 0.3641; 0.3829 0.6064 0.6173; 0.3659 0.6059 0.8706; 0.3202 0.8448 0.1784; 0.4306 0.8373 0.4284; 0.3136 0.8403 0.6755; 0.4290 0.8454 0.9235; 0.6381 0.1457 0.1243; 0.6154 0.1454 0.3734; 0.6348 0.1461 0.6245; 0.6116 0.1445 0.8739; 0.5661 0.4100 0.1771; 0.6813 0.4083 0.4285; 0.5646 0.4111 0.6785; 0.6841 0.4097 0.9285; 0.6416 0.6437 0.1246; 0.6127 0.6425 0.3740; 0.6345 0.6432 0.6241; 0.6151 0.6469 0.8755; 0.5666 0.9082 0.1765; 0.6821 0.9108 0.4285; 0.5652 0.9103 0.6772; 0.6832 0.9117 0.9291; 0.8916 0.1014 0.1149; 0.8667 0.1061 0.3716; 0.8841 0.1061 0.6210; 0.8587 0.1141 0.8678; 0.8196 0.3393 0.1763; 0.9308 0.3413 0.4271; 0.8169 0.3413 0.6772; 0.9322 0.3452 0.9271; 0.8905 0.6096 0.1263; 0.8651 0.6072 0.3760; 0.8852 0.6071 0.6255; 0.8651 0.6160 0.8773; 0.8177 0.8387 0.1830; 0.9326 0.8423 0.4286; 0.8162 0.8421 0.6819; 0.9353 0.8575 0.9343"}}, "notes_on_the_results": {"doubts": ["Of the Hf and Zr that could have eight bonds in the tetragonal cell, fewer keep them in r²SCAN (47%) than in r²SCAN+rVV10 (80%). So that cell has distorted there, and part of the difference between the functionals is one of structure."]}, "run_times": ["one phase's search with PET-MAD, and its r²SCAN+rVV10 relaxations in our DFT code, 5 runs (96 atoms): 172 to 412 s each on 4 vCPUs (AMD EPYC).", "one phase's search with PET-MAD, and its r²SCAN+rVV10 relaxations in our DFT code, 5 runs (96 atoms): 161 to 458 s each on 8 vCPUs (AMD EPYC).", "tighter r²SCAN+rVV10 relaxations of the phases in our DFT code, 6 runs (96 atoms): 67 to 137 s each on 8 vCPUs (Intel Xeon).", "one phase's r²SCAN+rVV10 relaxations in our DFT code as a clamped film, with starts and steps from PET-MAD, 6 runs (96 atoms): 260 to 854 s each on 8 vCPUs (AMD EPYC, Intel Xeon).", "r²SCAN+rVV10 single points in our DFT code, with a search for lower electronic states and Bader charges (96 atoms): 1,634 s on 8 vCPUs (AMD EPYC).", "the phases, bands and saddle relaxed again in r²SCAN, in our DFT code, with steps from PET-MAD (96 atoms): 2,160 s on 8 vCPUs (Intel Xeon).", "tighter r²SCAN relaxations of the phases in our DFT code (96 atoms): 427 s on 8 vCPUs (Intel Xeon).", "r²SCAN single points in our DFT code, with a search for lower electronic states (96 atoms): 1,244 s on 8 vCPUs (Intel Xeon).", "the phases, bands and saddle relaxed again in PBEsol, in our DFT code, with steps from PET-MAD (96 atoms): 803 s on 8 vCPUs (AMD EPYC).", "tighter PBEsol relaxations of the phases in our DFT code (96 atoms): 615 s on 8 vCPUs (Intel Xeon).", "PBEsol single points in our DFT code, with a search for lower electronic states (96 atoms): 357 s on 8 vCPUs (Intel Xeon).", "the phases, bands and saddle relaxed again in LDA, in our DFT code, with steps from PET-MAD (96 atoms): 13,718 s on 8 vCPUs (Intel Xeon).", "tighter LDA relaxations of the phases in our DFT code (96 atoms): 353 s on 8 vCPUs (Intel Xeon).", "LDA single points in our DFT code, with a search for lower electronic states (96 atoms): 476 s on 8 vCPUs (Intel Xeon).", "HSE06 single points in our DFT code, with a search for lower electronic states (96 atoms): 2,355 s on 16 vCPUs (AMD EPYC).", "r²SCAN+rVV10 single points in our DFT code, with a search for lower electronic states (96 atoms): 324 s on 8 vCPUs (Intel Xeon).", "HSE06 single points in our DFT code, with a search for lower electronic states (96 atoms): 83 s on one H100."]}